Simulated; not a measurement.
{"formula": "Ga2GeO5", "space_group": "Cmcm", "property": "point defect", "of": {"defect": "Al on Ge's site"}, "method": {"name": "HSE06 supercell at one k-point, with the atoms held where r²SCAN left them after a search in PBEsol, and corrected for its size", "program": "VASP 6.6.1, with our DFT code for the band gap and the permittivities, and pydefect 0.10.1 for the correction", "known_error": "Only two deep acceptors' levels were checked, which were 0.06 and 0.13 eV deeper than measured; it binds localised holes less deeply than our study in r²SCAN, by up to 2 eV in the widest gaps."}, "notes": ["Charges from +3 to −1 were calculated, in a supercell of 80 atoms whose images lie 9.6 Å apart. There, at one mean-value k-point, away from Γ, VASP relaxed 15 defect structures with PBEsol, and then, with r²SCAN, the best at each charge that the defect held. A relaxation stops, often at its first step in the second functional, once it is predicted to gain under 4 meV more in the first or 8 meV in the second, and that gain is counted. One that runs out of steps may have up to 50 meV left. The size correction (after Kumagai and Oba) uses a static permittivity of 10 to 36 by axis.", "This Al has no valence electron left to give once the defect's charge is −1, so at +1 the further holes are on the host's atoms. Only the nearest neighbours are listed, so longer bonds may be left out.", "The remaining notes are on the crystal's structure and ground state.", "The gap in r²SCAN is typically 20 to 30% too narrow, by our tests."], "caution": "Some of these results are doubtful; see the notes after them.", "values": {"host_band_gap_eV": 4.55, "stable_charges": [1, -1], "further_charges_may_be_stable": true, "transition_levels": [{"charges": "+1/-1", "above_valence_band_eV": 1.33, "below_conduction_band_eV": 3.22}]}, "structure": {"cell": {"a": 3.65, "b": 9.767, "c": 9.594}, "sites": [["Ga", "8f", 0, 0.133, 0.0678], ["Ge", "4c", 0, 0.8149, 0.25], ["O", "4c", 0, 0.2566, 0.25], ["O", "8f", 0, 0.0549, 0.6157], ["O", "8f", 0, 0.3112, 0.589]], "relaxed_in": "r²SCAN", "starting_structure": "a calculated one from the Alexandria database"}, "ground_state": {"method": "r²SCAN", "program": "our DFT code", "energy_above_hull_meV_per_atom": 56, "magnetic_order": "none"}, "notes_on_the_results": {"notes": ["VASP then ran HSE06 on five of the defect's structures and on the perfect cell, with the atoms held. Those are the states that were stable in r²SCAN or might become so, and the hybrid hasn't tested any other charge. The valence-band top is the perfect cell's highest level, moved by r²SCAN's step from its k-point to the true top, and the gap of 4.5 eV is HSE06's by our DFT code.", "A charge of +2 isn't counted, since in r²SCAN the last carrier at +2 lies on the host, and is repelled by the defect.", "As the Fermi level rises through the gap, the defect's charge seems to go from +2 to +1, then −1. (+2/+1) isn't settled, and came out 0.71 eV above the valence-band top and 3.83 eV below the conduction-band bottom. (+1/−1) lies 1.33 eV above the valence-band top and 3.22 eV below the conduction-band bottom. It takes more than one electron at once (negative U), and there the charge 0 lies 0.61 eV higher.", "Counting from the valence-band top, the study from r²SCAN's energies, in the same gap, has (+2/+1) at 0.71 eV; (+1/0) unsettled at 1.10 eV; (0/−1) at 1.38 eV. That study's energy at a charge of 0 isn't plain r²SCAN's, whose self-interaction tends to spread a carrier. The trapped hole's energy is taken from its orbital, as calculated in the same structure without that carrier. Not all of that study's levels are settled.", "At a charge of −1, it has 6 O at 1.80 to 2.00 Å, where Ge had 6 O at 1.81 to 1.98 Å. At a charge of +1, it has 6 O at 1.87 to 1.90 Å, where Ge had 6 O at 1.81 to 1.98 Å, and two O have formed a bond of 1.51 Å. At a charge of +2, with one unpaired electron and 93% of the atoms' spin on two O, it has 6 O at 1.83 to 1.98 Å, where Ge had 6 O at 1.81 to 1.98 Å, and lies 0.3 Å off the site, and two O have formed a bond of 1.36 Å.", "At a charge of +2, HSE06 leaves a force of 1.7 eV/Å, net of any in the perfect cell, on an atom, so that state might gain up to some tenths of an eV by relaxing. With self-interaction taken out, the study in r²SCAN traps a hole 1.38 eV from the valence-band top, at a charge of 0. Methods can differ by half an eV or more on such a carrier, even on one structure.", "HSE06 often makes so wide a gap too narrow, by a few tenths of an eV or, in the widest, by over 2 eV, so levels may lie further from one edge or both than is given, and one just inside the true gap may be missed."]}, "run_times": {"this_property": ["Our DFT code, r²SCAN single point (16 atoms, 81 k-points): 7 s on 4 vCPUs (AMD EPYC).", "Our DFT code, HSE06 single point with band energies (16 atoms, 30 k-points, bands at 3 k-points): 43 s on 16 vCPUs (AMD EPYC).", "Our DFT code, r²SCAN single point with band energies (16 atoms, 108 k-points, bands at 4 k-points): 9 s on 4 vCPUs (AMD EPYC).", "Our DFT code, r²SCAN DFPT Γ-point phonons, permittivity and Born charges with their ground state (16 atoms, 81 k-points, further k-points of its own for the field's response): 37 s on 16 vCPUs (AMD EPYC).", "pydefect, finite-size charge corrections, 25 runs: 2 to 4 s each on 4 vCPUs (AMD EPYC), summing to 77 s.", "Its runs, timed or not, include those on the perfect crystal, and the semilocal search for the defect's structures."]}}